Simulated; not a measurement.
{"formula": "YCuAuIn", "space_group": "F-43m", "property": "Mössbauer parameters", "of": {"nucleus": "197Au"}, "method": {"name": "r²SCAN", "program": "dft", "known_error": "In our tests on ten salts, and no alloy, its splittings missed the measured ones by 0.4 mm/s on average, and by as much where they were small."}, "notes": ["The parameters are for atoms at rest. They are calculated with harder PAW data than usual. Velocities are for the γ ray of 77.3 keV.", "The line was fitted to shifts from −1.47 to +2.45 mm/s, so one outside that range may be further off.", "The values leave out spin–orbit coupling."], "values": {"sites": {"Au": {"isomer_shift_mm_per_s": null, "quadrupole_splitting_mm_per_s": 0}}}, "structure": {"cell": {"a": 6.792}, "sites": [["Y", "4a", 0, 0, 0], ["Cu", "4c", 0.25, 0.25, 0.25], ["Au", "4d", 0.75, 0.75, 0.75], ["In", "4b", 0.5, 0.5, 0.5]], "relaxed_in": "r²SCAN", "starting_structure": "a calculated one from the Open Quantum Materials Database"}, "ground_state": {"method": "r²SCAN", "program": "dft", "energy_above_hull_meV_per_atom": 98, "magnetic_order": "none"}, "notes_on_the_results": {"notes": ["At Au the isomer shift comes out as +4.67 mm/s.", "By Löwdin's projections, Au's d orbitals hold 9.60 electrons. These counts move charge from anions to cations, so they compare only between sites with like neighbours, and to about 0.03 electron.", "The isomer shift is against a source in Pt, from the density at the nucleus by a straight line that is fitted to the measured shifts of 12 sites. It misses those by nearly a fifth of their range, so the shift isn't given as a value."]}, "run_times": {"this_property": ["r²SCAN single point with electric field gradients, 2 runs (4 atoms, 800 eV cutoff): 35 s (17×17×17 k-mesh) and 71 s (23×23×23 k-mesh) on 4 vCPUs (AMD EPYC).", "r²SCAN single point (4 atoms, 14×14×14 k-mesh): 18 s on 4 vCPUs (AMD EPYC).", "Together these used 8.3 vCPU-minutes."]}}